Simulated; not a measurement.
{"step": "Si–Si + H₂O → Si–OH + H–Si", "site": "a vacancy of O", "place": "5.0 Å into the amorphous SiO₂ from interface 1, Si(001) under SiO₂", "stack": "SiO₂ on Si(001) (model 2)", "series": ["the reactions of one O vacancy (at O216, a vacancy of O) in a stack of SiO₂ on Si(001) (model 2), by the reagent", "the step Si–Si + H₂O → Si–OH + H–Si, at the O vacancy of amorphous SiO₂ in a stack of SiO₂ on Si(001) (model 2), by its depth at interface 1, Si(001) under SiO₂"], "model": "The clean cell has 257 atoms and is 12.2 × 12.2 Å in the plane. It repeats 18 Å of Si and 12 Å of amorphous SiO₂, with no vacuum. In the plane the Si has r²SCAN's lattice constant (a = 5.444 Å). The film is one small, fully bonded network of about 2.2 g/cm³, which stands in for the glass. The channel's atoms with one, two and three bonds to O number 5, 4 and 3 at interface 1, and 3, 4 and 5 at interface 2. The cell is one of 48 networks that were annealed by switching bonds under a model of springs, with six H atoms on chosen sorts of site. The learned potential PET-MAD relaxed the lowest, and r²SCAN chose among eight for a low energy, a clean gap, a small field in the channel and a usual density. The cell was aged until 47 anneals and pushes with PET-MAD proposed nothing that r²SCAN put 0.01 eV lower. r²SCAN then relaxed its atoms and its period. A real interface has many local structures, and this is only one.", "method": "Plane-wave PAW DFT in our DFT code, with waves that fade out about a cutoff of 510 eV and end at 561, the one k-point (¼, ¼, ¼) and 0.01 eV of Gaussian smearing. A model of springs sketched routes for this step, with its possible partners and the sides from which they meet. A learned potential followed those, and proposed 4 routes. The meta-GGA r²SCAN took a single point at each one's top, and relaxed the ends of each, with all atoms free in a fixed lattice. It ran a climbing-image nudged elastic band of five inner images on 3 of them, and the one with about the lowest top is given, with a preference for the named bonds and for low ends. The screened hybrid HSE06 then relaxed that route's ends and band again. The values in the double range-separated hybrid HISS are single points on HSE06's structures. The values in r²SCAN+rVV10 and the GGA RPBE are single points on r²SCAN's structures. The periodic images of each stage's fitted dipole are removed by this study's own model of layered dielectrics. Every functional's start, top and end were solved with a search for lower electronic states. This is one step at one site of one model, and another mechanism can be lower. The energies have no vibrations, tunnelling or temperature.", "known_errors": "Against 10 measured activation energies of H₂'s reaction with dangling bonds and of the H's loss, with zero-point terms, HSE06 was 0.35 eV off on average (16% of their size). That missed our marks, but beat predicting no change between like cases. The others' mean misses were: HISS 0.36 eV (17%), r²SCAN 0.39 eV (18%). At the Si and Ge of a channel, its barriers counted from H₂ in the gas were on average 0.33 eV too low (21%), and its energies to free an H atom 0.48 eV too high (18%). Some of the measured barriers count from H₂ dissolved in the oxide, which could move that first error by 0.1 eV (6%) either way. Those are all in Si, SiGe, SiC or SiO₂, and no other material's, passivant's or step's energy was checked. In 162 cases drawn at random, a wider search from another seed found a top over 0.1 eV lower in r²SCAN for 11, by up to 1.05 eV (65% of its barrier). In 124 cases, VASP's r²SCAN barrier on the same structures differed by 0.01 eV on average (0.9%). A site alone was relaxed once from the clean stack's structure, with no search for lower forms. ", "notes": ["In HSE06 and r²SCAN an atom over 5 Å away moves by over 0.4 Å between the ends, so the energies may include a change in the stack itself."], "conventions": "The reaction energy is the end's less the start's. Each is this route's own local minimum, with the reactants or the products side by side, and their lowest form can lie well under it. Atoms keep their numbers in the clean stack, but for added ones and the site's own H, which follow those, and z runs across the layers. Each near atom is given in one periodic image, so a bond may cross the cell's edge. An IAO charge is an atom's charge in our DFT code's intrinsic atomic orbitals.", "bonds_in_HSE06": {"broken": ["Si2–Si148", "O258–H260"], "formed": ["Si2–O258", "Si148–H260"]}, "barrier_eV": {"HSE06": 1.33, "HISS": 1.38, "r²SCAN": 1.34, "r²SCAN+rVV10": 1.35, "RPBE": 1.47}, "reverse_barrier_eV": {"HSE06": 3.02, "HISS": 3.38, "r²SCAN": 3.01, "r²SCAN+rVV10": 2.97, "RPBE": 2.58}, "reaction_energy_eV": {"HSE06": -1.7, "HISS": -1.99, "r²SCAN": -1.68, "r²SCAN+rVV10": -1.62, "RPBE": -1.11}, "eV over the neutral site alone and H₂O in the gas": {"start": {"HSE06": -0.21, "HISS": -0.24, "r²SCAN": -0.38, "r²SCAN+rVV10": -0.57, "RPBE": 0.0}, "top": {"HSE06": 1.12, "HISS": 1.15, "r²SCAN": 0.95, "r²SCAN+rVV10": 0.78, "RPBE": 1.47}, "end": {"HSE06": -1.9, "HISS": -2.23, "r²SCAN": -2.06, "r²SCAN+rVV10": -2.19, "RPBE": -1.11}}, "agreement_of_the_functionals": {"spread_of_the_barrier": "0.14 eV, or 11% of HSE06's barrier", "all_give_the_reaction_energy_one_sign": true}, "paths": {"HSE06": {"distance_along_it_angstrom": [0.0, 0.82, 2.18, 3.14, 6.09, 8.45, 10.1], "uncorrected_energy_eV": [0.0, 0.03, 0.06, 0.11, 1.33, -1.68, -1.7], "lengths_angstrom": {"Si2–Si148": [2.47, 2.47, 2.47, 2.48, 3.19, 3.91, 3.98], "Si2–O258": [3.16, 3.1, 3.13, 2.92, 1.86, 1.62, 1.62], "Si148–H260": [3.58, 3.66, 3.66, 3.37, 2.1, 1.45, 1.46], "O258–H260": [0.96, 0.96, 0.96, 0.96, 1.01, 2.27, 2.32]}}, "r²SCAN": {"distance_along_it_angstrom": [0.0, 0.9, 2.04, 2.89, 4.01, 5.62, 7.15], "uncorrected_energy_eV": [0.0, 0.06, 0.31, 0.7, 1.34, -1.23, -1.68], "lengths_angstrom": {"Si2–Si148": [2.46, 2.47, 2.53, 2.68, 3.15, 3.76, 3.97], "Si2–O258": [3.16, 2.9, 2.49, 2.15, 1.87, 1.64, 1.62], "Si148–H260": [3.5, 3.33, 2.82, 2.54, 2.06, 1.44, 1.46], "O258–H260": [0.96, 0.96, 0.96, 0.97, 1.03, 2.08, 2.34]}}}, "hydrogen's_vibrations_in_r²SCAN": {"moving_atoms_with_all_others_held": ["H260"], "harmonic_modes_per_cm": {"start": [212, 1105, 3715], "top": [512, 1059, 2458], "end": [883, 917, 2340]}, "note": "The top's unstable mode needs atoms that are held here, so it isn't among these, and the top's zero-point term keeps a mode too many.", "zero_point_energy_to_add_eV": {"barrier": {"H": -0.062, "D": -0.044}, "reverse_barrier": {"H": -0.007, "D": -0.005}, "reaction_energy": {"H": -0.055, "D": -0.039}}}, "rates": {"about": "Estimates as (kT/h) exp(−barrier/kT), with any zero-point term above, and with no entropy or tunnelling. They are for atoms that already lie as at that end, so the supply of a reactant isn't in them. A barrier under 0.15 eV has none, nor has a path with no top between its ends, or an end that is held or that lies over a dip. The isotope ratio is from the harmonic partition functions of the modes above. An error of 0.1 eV is a factor of 18 at 125 °C, and of 6 at 400 °C.", "forward at 125 °C": {"log10_per_second": {"HSE06": -3.1, "HISS": -3.8, "r²SCAN": -3.3, "r²SCAN+rVV10": -3.4, "RPBE": -4.9}, "spread_in_decades": 1.8, "rate_over_that_with_D_for_every_moving_H": 1.9}, "forward at 400 °C": {"log10_per_second": {"HSE06": 3.7, "HISS": 3.3, "r²SCAN": 3.6, "r²SCAN+rVV10": 3.5, "RPBE": 2.6}, "spread_in_decades": 1.1, "rate_over_that_with_D_for_every_moving_H": 1.4}, "reverse at 125 °C": {"log10_per_second": {"HSE06": -25.2, "HISS": -29.8, "r²SCAN": -25.1, "r²SCAN+rVV10": -24.6, "RPBE": -19.7}, "spread_in_decades": 10.1, "rate_over_that_with_D_for_every_moving_H": 1.0}, "reverse at 400 °C": {"log10_per_second": {"HSE06": -9.4, "HISS": -12.1, "r²SCAN": -9.3, "r²SCAN+rVV10": -9.0, "RPBE": -6.1}, "spread_in_decades": 6.0, "rate_over_that_with_D_for_every_moving_H": 1.0}}, "electrons_in_HSE06": {"gap of Si, eV": 1.13, "start": {"iao_charges": {"O258": -0.79, "H259": 0.4, "H260": 0.4, "Si148": 1.4, "Si2": 1.39}, "localised orbitals over the valence edge of Si": [{"eV": -2.72, "spin": "both", "filling": 1.0, "largest_shares": {"Si2": 0.1, "Si148": 0.1, "O210": 0.05, "O230": 0.03}}]}, "top": {"iao_charges": {"O258": -0.66, "H259": 0.44, "H260": 0.33, "Si148": 1.09, "Si2": 1.68}, "localised orbitals over the valence edge of Si": [{"eV": -0.84, "spin": "both", "filling": 1.0, "largest_shares": {"Si148": 0.32, "H260": 0.17, "O218": 0.07, "O248": 0.07}}]}, "end": {"iao_charges": {"O258": -0.86, "H259": 0.42, "H260": -0.21, "Si148": 1.59, "Si2": 1.84}}}, "ends_in_HSE06": {"start": [{"atom": "O258", "bonds_angstrom": {"H260": 0.959, "H259": 0.961}, "bond_angles_degrees": [105.1]}, {"atom": "H259", "bonds_angstrom": {"O258": 0.961}}, {"atom": "H260", "bonds_angstrom": {"O258": 0.959}}, {"atom": "Si148", "bonds_angstrom": {"O218": 1.608, "O248": 1.65, "O230": 1.651, "Si2": 2.469}, "bond_angles_degrees": [101.6, 103.2, 106.5, 107.5, 108.0, 127.5]}, {"atom": "Si2", "bonds_angstrom": {"O210": 1.646, "O247": 1.652, "O246": 1.652, "Si148": 2.469}, "bond_angles_degrees": [99.4, 104.5, 107.0, 107.9, 108.6, 128.3]}], "end": [{"atom": "O258", "bonds_angstrom": {"H259": 0.957, "Si2": 1.619}, "bond_angles_degrees": [115.3]}, {"atom": "H259", "bonds_angstrom": {"O258": 0.957}}, {"atom": "H260", "bonds_angstrom": {"Si148": 1.455}}, {"atom": "Si148", "bonds_angstrom": {"H260": 1.455, "O218": 1.603, "O230": 1.626, "O248": 1.632}, "bond_angles_degrees": [103.6, 106.3, 106.8, 110.4, 114.3, 115.7]}, {"atom": "Si2", "bonds_angstrom": {"O258": 1.619, "O246": 1.623, "O247": 1.624, "O210": 1.631}, "bond_angles_degrees": [103.8, 104.9, 107.1, 111.4, 113.8, 115.9]}]}, "near_atoms_in_HSE06_angstrom": {"start": {"H260": [0.65, 1.92, -0.29], "O258": [-0.11, 1.34, -0.3], "H259": [-0.84, 1.88, 0.0], "Si148": [0.41, -1.49, 0.8], "Si2": [-1.2, -1.53, -1.08], "O218": [1.82, -0.98, 0.23], "O248": [0.2, -0.8, 2.28], "O246": [-2.29, -0.37, -1.52], "O247": [-0.33, -1.83, -2.45], "O231": [-3.18, 0.06, 1.42], "O210": [-2.02, -2.9, -0.69], "O207": [3.04, 0.09, -1.82], "O237": [-1.46, 0.97, 3.24], "Si163": [3.17, -1.0, -0.64], "O203": [-2.43, 2.57, 1.41], "O230": [0.67, -3.1, 1.06], "Si144": [-2.76, 1.3, 2.36], "Si156": [-0.55, -0.3, 3.64], "O225": [2.38, 2.4, -2.61], "Si170": [3.57, 1.61, -1.84], "O222": [3.59, 2.32, -0.37], "Si167": [-2.63, -3.66, 0.6], "O250": [-0.53, 4.3, 1.24], "Si161": [0.24, -3.1, -3.28], "O182": [-3.35, -2.54, 1.5], "H134": [-1.53, 2.94, -2.97], "Si9": [-3.2, 0.02, -2.81], "O204": [-1.48, -4.45, 1.45], "O223": [-1.51, -1.52, 4.12], "Si158": [-2.02, 4.08, 1.82], "Si176": [0.08, -4.35, 1.87], "O240": [1.96, 4.39, 0.24], "O224": [-0.78, -4.32, -3.02], "O179": [-3.72, -1.38, -3.44]}, "top, those over 0.1 Å from the start": {"H260": [0.0, 0.0, 0.0], "O258": [-0.45, 0.33, -0.84], "H259": [-1.09, 1.04, -0.65], "Si148": [0.79, -1.59, 1.13], "Si2": [-1.28, -1.27, -1.27], "O218": [2.25, -1.1, 0.58], "O248": [0.68, -0.9, 2.66], "O246": [-2.57, -0.34, -1.68], "O247": [-0.41, -1.69, -2.58], "O231": [-2.96, -0.02, 1.42], "O210": [-1.92, -2.63, -0.64], "O207": [3.03, 0.08, -1.64], "O237": [-1.21, 0.91, 3.17], "Si163": [3.39, -1.04, -0.54], "O203": [-2.25, 2.51, 1.38], "O230": [1.07, -3.2, 1.37], "Si144": [-2.55, 1.25, 2.35], "Si156": [-0.29, -0.29, 3.79], "O225": [2.2, 2.31, -2.53], "Si170": [3.47, 1.61, -1.8], "Si167": [-2.43, -3.6, 0.57], "O250": [-0.39, 4.27, 1.22], "O182": [-3.23, -2.64, 1.58], "H134": [-1.75, 2.92, -2.99], "Si9": [-3.44, 0.06, -2.98], "O204": [-1.23, -4.4, 1.29], "O223": [-1.28, -1.45, 4.34], "Si158": [-1.89, 4.04, 1.77], "Si176": [0.23, -4.41, 2.0], "O240": [2.12, 4.48, 0.32], "O224": [-0.82, -4.23, -2.9], "O179": [-3.92, -1.36, -3.55]}, "end, those over 0.1 Å from the start": {"H260": [-0.33, -1.58, 1.1], "O258": [-0.23, -0.33, -0.85], "H259": [-0.56, 0.47, -0.44], "Si148": [1.03, -1.67, 1.6], "Si2": [-1.34, -1.25, -1.57], "O218": [2.16, -1.04, 0.64], "O248": [0.98, -0.86, 3.02], "O246": [-2.59, -0.24, -1.79], "O247": [-0.65, -1.75, -2.94], "O231": [-2.94, 0.01, 1.37], "O210": [-1.79, -2.59, -0.75], "O207": [3.01, 0.12, -1.58], "O237": [-1.11, 0.84, 3.07], "Si163": [3.31, -1.02, -0.49], "O203": [-2.2, 2.53, 1.38], "O230": [1.38, -3.25, 1.74], "Si144": [-2.47, 1.25, 2.31], "Si156": [-0.24, -0.25, 3.89], "O225": [2.15, 2.32, -2.52], "Si170": [3.44, 1.65, -1.79], "O222": [3.66, 2.42, -0.38], "Si167": [-2.28, -3.55, 0.47], "O250": [-0.33, 4.28, 1.23], "Si161": [0.12, -3.09, -3.42], "O182": [-3.09, -2.62, 1.5], "H134": [-1.88, 2.92, -3.03], "Si9": [-3.51, 0.13, -3.06], "O204": [-1.0, -4.27, 1.16], "O223": [-1.24, -1.45, 4.34], "Si158": [-1.83, 4.06, 1.76], "Si176": [0.33, -4.43, 2.07], "O240": [2.19, 4.53, 0.36], "O179": [-4.02, -1.31, -3.57]}}, "other_routes_in_r²SCAN": ["Its top lies 0.02 eV over the given one's.", "Its top lies 0.12 eV over the given one's."], "run_times": ["r²SCAN relaxation in our DFT code (257 atoms): 65 s on 16 vCPUs (AMD EPYC).", "r²SCAN single point with a search for lower states in our DFT code, 5 runs (256 to 259 atoms): 113 to 349 s each on 16 vCPUs (AMD EPYC, AMD EPYC 9755, Intel Xeon).", "sketches of the reaction's routes from a model of springs: 5 s on 2 vCPUs (AMD EPYC).", "searches for saddles and their ends with a learned potential, and not DFT (259 atoms): 81 s on one shared H100.", "r²SCAN single point in our DFT code, 4 runs (259 atoms): 65 to 89 s each on 16 vCPUs (AMD EPYC 9755, Intel Xeon 6975P-C, Intel Xeon Platinum 8488C).", "r²SCAN relaxation of a reaction's end in our DFT code, 9 runs (256 to 259 atoms): 199 to 324 s each on 16 vCPUs (AMD EPYC, Intel Xeon).", "r²SCAN elastic band in our DFT code, 3 runs (259 atoms): 1,062 to 3,702 s each on 16 vCPUs (AMD EPYC, Intel Xeon).", "HSE06 relaxation in our DFT code (257 atoms): 22 s on one H200.", "HSE06 single point with a search for lower states in our DFT code (257 atoms): 37 s on one H200.", "HSE06 relaxation of a reaction's end in our DFT code, 3 runs (256 to 259 atoms): 562 to 858 s each on 16 vCPUs (AMD EPYC, Intel Xeon).", "HSE06 elastic band in our DFT code (259 atoms): 3,286 s on 32 vCPUs (AMD EPYC).", "HSE06 single point with a search for lower states in our DFT code, 3 runs (256 to 259 atoms): 34 to 35 s each on one H100.", "HSE06 single point with a search for lower states in our DFT code (259 atoms): 491 s on 32 vCPUs (AMD EPYC).", "HISS single point with a search for lower states in our DFT code, 4 runs (256 to 259 atoms): 48 to 50 s each on one H100.", "HISS single point with a search for lower states in our DFT code (257 atoms): 46 s on one H200.", "RPBE single point with a search for lower states in our DFT code, 5 runs (256 to 259 atoms): 91 to 137 s each on 16 vCPUs (AMD EPYC, Intel Xeon).", "r²SCAN+rVV10 single point with a search for lower states in our DFT code, 5 runs (256 to 259 atoms): 157 to 368 s each on 16 vCPUs (AMD EPYC, Intel Xeon).", "r²SCAN displacements of hydrogen in our DFT code, 3 runs (259 atoms): 209 to 321 s each on 16 vCPUs (Intel Xeon)."]}